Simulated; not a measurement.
{"formula": "Mg3RuRh2In3", "space_group": "P-62m", "property": "relaxed structure and formation energy", "method": {"name": "r²SCAN", "program": "dft", "known_error": "On alloys and other crystals with few anions or none in our tests, it missed measured formation enthalpies by 0.05 eV per atom and volumes by 1.5% on average. Its competing phases and elements may have used any of our builds. Put on one zero, their energies agreed within 0.13 meV per atom in nine of ten, but about one magnetic run in fifty ended in another state."}, "notes": ["A learned potential took the relaxation's first steps, and DFT finished it. No distortion of lower symmetry was looked for, except any that an order of spins or orbitals brings, so the crystal may be unstable against one.", "The hull is built from a list of measured and predicted phases of these elements, in the same method. Most of those were relaxed by a learned potential and then loosely by DFT, which in a few left the potential's cell as it was.", "In our tests the cohesive energies of 22 transition metals missed by 0.4 eV per atom on average, and a compound carries its elements' errors in proportion.", "The states at the Fermi level are averaged over about 0.1 eV.", "Our list of phases has no other structure of this formula, so none was compared."], "structure": {"cell": {"a": 7.633, "c": 3.18}, "sites": [["Mg", "3f", 0.3841, 0, 0], ["Ru", "1a", 0, 0, 0], ["Rh", "2d", "1/3", "2/3", 0.5], ["In", "3g", 0.7129, 0, 0.5]], "relaxed_in": "r²SCAN", "before_relaxation": {"source": "a calculated one from the Alexandria database", "space_group": "P-62m", "cell": {"a": 7.693, "c": 3.211}, "sites": [["Mg", "3f", 0.3842, 0, 0], ["Ru", "1a", 0, 0, 0], ["Rh", "2d", "1/3", "2/3", 0.5], ["In", "3g", 0.713, 0, 0.5]]}}, "values": {"formation_energy_eV_per_atom": -0.293, "energy_above_hull_meV_per_atom": 110, "cohesive_energy_eV_per_atom": 3.57, "band_gap_eV": 0.0, "states_at_fermi_level_per_eV_per_atom": 0.38, "unenhanced_sommerfeld_coefficient_mJ_per_K2_per_mol_of_atoms": 0.89, "density_g_per_cm3": 7.49, "volume_Å3_per_atom": 17.83, "magnetic_order": "none", "dimensions_of_bonding": 3, "is_polar": false, "nearest_neighbours_Å": {"Ru–In": 2.71, "Rh–In": 2.74, "Mg–Rh": 2.86}, "neighbours": {"Mg": "4 Rh at 2.86 Å, 1 Ru at 2.93 Å, 6 In (2 at 2.97 and 4 at 3.08 Å) and 2 Mg at 3.18 Å", "Ru": "6 In at 2.71 Å, 3 Mg at 2.93 Å and 2 Ru at 3.18 Å", "Rh": "3 In at 2.74 Å, 6 Mg at 2.86 Å and 2 Rh at 3.18 Å", "In": "2 Ru at 2.71 Å, 2 Rh at 2.74 Å, 6 Mg (2 at 2.97 and 4 at 3.08 Å) and 2 In at 3.18 Å [anticuboctahedron]"}, "lowest_mixture_of_other_formulas": [{"formula": "MgRhIn", "space_group": "P4_2/mmc", "share_of_atoms": 0.667, "formation_energy_eV_per_atom": -0.513, "structure_is_from": "Alexandria"}, {"formula": "Mg3Ru2", "space_group": "P4_132", "share_of_atoms": 0.185, "formation_energy_eV_per_atom": -0.138, "structure_is_from": "the Materials Project"}, {"formula": "RuIn3", "space_group": "P4_2/mnm", "share_of_atoms": 0.148, "formation_energy_eV_per_atom": -0.243, "structure_is_from": "the Materials Project"}], "energy_above_that_mixture_meV_per_atom": 110}, "notes_on_the_results": {"notes": ["The formation energy is relative to hcp Mg, hcp Ru, fcc Rh and tetragonal In.", "No lower state came from starting with parallel or opposed spins."]}, "run_times": {"relaxation_and_ground_state": ["The learned potential PET-MAD, first guess at the structure, which DFT may not use (9 atoms): 13 s on 4 vCPUs (AMD EPYC).", "r²SCAN single point, 10 runs: from 12 s (9 atoms, 432 k-points, light settings) to 94 s (18 atoms, 150 k-points, spin-polarised, light settings) on 4 vCPUs (Intel Xeon), summing to 5.0 min.", "r²SCAN single point, 2 runs (18 atoms, spin-polarised, light settings): 25 s (216 k-points) and 45 s (198 k-points) on 16 vCPUs.", "r²SCAN relaxation (9 atoms, 300 k-points, 6 steps): 46 s on 4 vCPUs (Intel Xeon).", "r²SCAN relaxation (9 atoms, 784 k-points, 5 steps): 8 s on 16 vCPUs (AMD EPYC).", "r²SCAN single point with band energies (9 atoms, 300 k-points, bands at 152 k-points): 7 s on 16 vCPUs (AMD EPYC).", "Together these used 46 vCPU-minutes."]}}